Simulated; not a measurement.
{"formula": "Na2TiS3", "space_group": "C2/m", "property": "band gap", "method": {"name": "HSE06, without phonons or spin–orbit coupling, but for the values that name the coupling", "program": "dft", "known_error": "In our tests on 150 semiconductors to which it gave 1 to 4 eV, HSE06 missed the measured gap by 0.3 eV on average, and was up to about 1 eV too narrow in ionic ones."}, "notes": ["Coordinates of k are in the reciprocal axes of the conventional cell."], "caution": "The crystal's structure or ground state is in some doubt; see the notes after the results.", "structure": {"cell": {"a": 6.432, "b": 11.173, "c": 6.864, "beta": 108.69}, "sites": [["Na", "2a", 0, 0, 0], ["Na", "2d", 0, 0.5, 0.5], ["Na", "4g", 0, 0.3452, 0], ["Ti", "4h", 0, 0.1695, 0.5], ["S", "4i", 0.2012, 0, 0.7113], ["S", "8j", 0.2421, 0.1858, 0.2865]], "relaxed_in": "r²SCAN", "starting_structure": "a calculated one from the Alexandria database"}, "values": {"band_gap_eV": 2.06, "gap_type": "indirect", "valence_top_at": "Γ", "conduction_bottom_at": "zone-boundary point k = (0, 1, 0)", "least_direct_gap_eV": 2.27, "least_direct_gap_at": "zone-boundary point k = (0, 1, 0)", "band_gap_with_spin_orbit_eV": 2.05}, "ground_state": {"method": "r²SCAN", "program": "dft", "energy_above_hull_meV_per_atom": 0, "band_gap_eV": 1.35, "magnetic_order": "none"}, "notes_on_the_results": {"notes": ["The gap with spin–orbit coupling is HSE06's, less the 0.01 eV that the coupling takes from the gap in r²SCAN on this structure.", "The remaining notes are on the crystal's structure and ground state.", "Learned potentials relaxed some other structures of this formula and put them higher, and DFT didn't calculate them, so one may still be lower."]}, "run_times": {"this_property": ["HSE06 single point with band energies (12 atoms, 80 k-points, bands at 5 k-points): 17 s on 16 vCPUs (AMD EPYC).", "r²SCAN+SOC single point with band energies (12 atoms, 36 k-points, with a search for the band edges over many further k-points): 8 s on 16 vCPUs (AMD EPYC).", "Together these used 6.7 vCPU-minutes.", "Of these, the runs added for a study of the band edges with spin–orbit coupling (methods run: r²SCAN+SOC) used 2.1 vCPU-minutes.", "A calculation may also rest on runs that weren't added for it."]}}